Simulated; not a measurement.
{"material": "amorphous SiO₂/largely crystalline HfO₂ with an oxide layer of 50% Ba and 50% V", "family": "dipole layers between amorphous silica and largely crystalline hafnia", "design": {"dopant": "Ba", "codopant": "V", "share": 50}, "added_cations_1e14_per_cm2": {"Ba": 3.63, "V": 3.63}, "method": "Learned potentials made this structure. NEP89 quenched the two films, and PET-MAD relaxed them, and then, with every mass set to 25 u, melted the middle of the stack at 5000 K, held it at 3200 K for 4.5 ps, cooled it to 1400 K in 9 ps and then to 100 K, and relaxed it. r²SCAN at 500 eV (PAW, Γ point, dipole correction) then relaxed it for up to 12 steps, towards 0.12 eV/Å. Atoms tagged 0 stayed where the potentials put them, and those tagged 2 moved as one body. The undoped stacks' and crystalline oxides' values were calculated beforehand in the DFT code, with the same PAW files. A threshold shift is the vacuum step of a blank, which is the same stack with a layer of HfO₂, less this stack's.", "check_against_measurements": "This method missed its check: for six elements, differences between mean shifts were 0.32 V off, where 0.25 was allowed and predicting no change gives 0.44. That supports a large change's direction, and not its size. The other quantities are unchecked. No measured shift was compared for Ba. No measured shift was compared for V.", "limits": "There is no silicon channel, gate metal or fixed charge, and the layer was put at the interface by hand. The potentials have no explicit long-range electrostatics. PET-MAD's energies favour large dipoles more than r²SCAN's do, so it probably exaggerates differences between layers. The slab's free faces can set its gap. The melt's height is fixed by an assumed volume for each oxide, which the added thickness mostly repeats.", "note": "This is one small glass. Its step scatters from glass to glass by 0.6 to 1.2 V, depending on the layer, so only the mean of many is a prediction. A state's shares are as the DFT code divides it among the atoms, and another division would give other shares.", "zero_of_the_shifts": "The blank only adds HfO₂ to HfO₂, which should shift nothing, yet its vacuum step lies 0.26 ± 0.05 V from that of the stack with no layer, for an unknown cause. So the zero of these shifts is unsure by about that much, and those from the blank were mostly more negative than the measured ones.", "threshold_shift_of_all_cells_V": {"mean": -0.621, "standard_error": 0.083, "cells": 127, "mean_from_the_stack_with_no_layer": -0.362}, "r2SCAN": {"vacuum_step_hafnia_less_silica_eV": -0.694, "slab_gap_eV": 2.614, "highest_filled_state_shares": {"O": 0.95, "Si": 0.0, "Hf": 0.04, "V": 0.0, "Ba": 0.0}, "lowest_empty_state_shares": {"O": 0.27, "Si": 0.0, "Hf": 0.03, "V": 0.69, "Ba": 0.01}, "threshold_shift_V": -0.256, "largest_force_left_eV_per_angstrom": 0.545, "dopants": {"Ba": {"effective_coordination_number": 5.69, "oxygen_bond_angstrom": 2.711, "share_of_its_oxygens_on_Si": 0.36, "share_of_its_oxygens_on_Hf": 0.45}, "V": {"effective_coordination_number": 4.08, "oxygen_bond_angstrom": 1.736, "share_of_its_oxygens_on_Si": 0.06, "share_of_its_oxygens_on_Hf": 0.67}}, "Si_O_Si_bridges": 46, "oxygens_on_one_Si": 4, "O_O_bonds": 0}, "structure_from_the_learned_potentials": {"cell_angstrom": [10.5, 10.5, 30.0], "elements": "O O O O Si O O Si O O O Si O O Si O O Si O O O O O O O O O O Si O Si O Si O O Si O Si O O O O Si O Si O O Si O O Si Si Si O O Si O O O O O Si Si O Si Si O Si Si Si O O O O O O O O O O Hf Hf Hf Hf Hf O Hf O O Hf Hf O O O O O O O O Hf O O O Hf Hf O Hf O O Hf Hf O Hf O O Hf O O O O O O Hf O O Hf Hf Hf O O Hf Hf Hf O Hf O O O O O O O O O V O O Ba O O O O O O O V O O O V O O Ba Ba V Ba", "tags": "0100001010110000100011001011011001110111011010101010100011111110001101102121212122212111221212222211221212211112222121111221121121112222111112211111111111111111111111", "positions_angstrom": [[1.927, 1.31, 7.804], [7.45, 7.537, 11.251], [3.949, 4.829, 6.033], [0.362, 1.265, 5.683], [1.901, 1.433, 6.171], [4.692, 8.739, 5.549], [6.659, 5.705, 12.95], [2.369, 4.428, 6.163], [0.396, 10.369, 14.853], [0.579, 6.617, 7.607], [0.731, 6.437, 12.085], [5.047, 5.401, 13.054], [9.398, 4.539, 7.384], [5.057, 4.369, 8.234], [8.849, 8.543, 6.228], [2.846, 0.21, 5.657], [1.27, 9.035, 12.65], [0.757, 1.27, 8.92], [10.086, 7.746, 5.507], [2.122, 8.178, 6.028], [9.081, 9.225, 12.644], [8.899, 5.295, 11.676], [7.41, 8.107, 5.596], [7.438, 3.297, 8.609], [5.363, 2.9, 10.302], [5.612, 6.641, 6.842], [4.831, 7.875, 9.68], [2.467, 7.788, 10.723], [5.364, 5.053, 6.803], [0.562, 3.833, 12.085], [4.492, 2.678, 11.636], [6.166, 9.104, 7.667], [8.04, 3.655, 7.132], [4.831, 3.834, 12.698], [0.167, 5.053, 9.74], [9.763, 8.992, 9.18], [9.86, 1.13, 8.116], [1.478, 10.413, 13.604], [4.891, 1.213, 12.186], [0.733, 2.176, 10.192], [2.357, 2.89, 5.609], [8.488, 9.6, 9.984], [7.443, 5.955, 11.512], [6.804, 4.389, 6.322], [1.336, 2.479, 11.667], [1.598, 4.3, 7.618], [4.433, 9.061, 11.964], [5.981, 8.136, 6.359], [6.834, 10.104, 11.87], [1.528, 5.65, 5.408], [5.298, 10.329, 11.446], [9.491, 1.085, 6.529], [6.15, 3.954, 9.375], [8.904, 10.156, 6.077], [3.611, 9.394, 7.855], [0.962, 7.053, 6.089], [0.991, 1.241, 12.658], [10.388, 7.922, 10.265], [6.646, 5.19, 10.314], [0.571, 10.064, 9.256], [2.901, 2.718, 11.422], [8.057, 9.051, 11.473], [4.026, 7.743, 11.096], [8.875, 8.168, 7.803], [4.966, 9.235, 8.746], [0.256, 5.11, 8.122], [4.33, 6.402, 11.984], [10.481, 5.186, 11.364], [3.306, 9.262, 6.255], [1.026, 7.928, 11.457], [5.137, 10.446, 9.82], [8.444, 2.309, 6.309], [2.524, 6.614, 24.53], [4.296, 0.318, 18.934], [2.52, 1.365, 24.533], [9.889, 10.115, 18.288], [6.021, 9.054, 24.588], [7.344, 0.642, 18.815], [4.268, 1.404, 22.578], [6.244, 9.887, 16.933], [9.522, 5.243, 23.058], [4.272, 2.658, 24.163], [0.773, 7.906, 24.16], [2.631, 9.418, 19.138], [7.77, 7.907, 24.16], [9.527, 7.741, 16.976], [9.448, 4.263, 19.155], [9.567, 2.897, 20.69], [7.771, 1.407, 22.578], [0.772, 2.656, 24.161], [0.596, 1.547, 20.451], [2.522, 9.055, 24.592], [7.768, 8.402, 18.873], [0.773, 4.128, 22.772], [0.768, 1.406, 22.576], [2.522, 3.806, 24.59], [9.52, 6.611, 24.53], [7.769, 6.657, 22.576], [6.064, 8.039, 20.698], [6.01, 9.509, 19.226], [6.02, 6.614, 24.53], [9.522, 3.802, 24.584], [6.01, 2.796, 20.728], [2.524, 10.493, 23.064], [0.285, 0.881, 16.84], [6.021, 1.365, 24.533], [6.021, 5.243, 23.059], [6.084, 5.5, 20.885], [9.517, 5.515, 20.901], [0.878, 6.758, 20.414], [4.29, 1.69, 20.405], [7.771, 9.38, 22.772], [6.022, 10.494, 23.063], [9.522, 9.051, 24.584], [6.022, 3.805, 24.587], [7.803, 1.718, 20.501], [4.269, 6.655, 22.573], [6.321, 2.009, 16.418], [3.688, 6.958, 16.648], [9.65, 7.9, 20.292], [7.743, 3.131, 18.942], [4.271, 4.128, 22.773], [4.271, 7.905, 24.16], [4.268, 5.566, 19.061], [2.575, 5.452, 20.921], [7.772, 2.658, 24.161], [7.808, 6.933, 20.454], [6.055, 4.284, 19.206], [4.272, 9.378, 22.774], [2.304, 0.192, 20.715], [2.704, 4.284, 19.141], [4.306, 6.945, 20.501], [9.523, 10.493, 23.061], [0.775, 9.379, 22.774], [2.522, 5.243, 23.06], [7.771, 4.13, 22.771], [6.023, 0.234, 20.916], [9.48, 0.372, 20.93], [5.763, 5.004, 17.077], [2.537, 7.983, 20.694], [0.856, 5.201, 19.019], [9.522, 1.361, 24.533], [0.771, 6.654, 22.576], [0.953, 2.497, 15.804], [10.426, 3.95, 15.6], [1.01, 8.059, 18.697], [0.37, 2.124, 18.516], [8.74, 1.02, 13.63], [9.16, 3.628, 14.564], [4.568, 5.519, 14.584], [4.322, 8.333, 18.914], [4.396, 3.036, 18.839], [7.837, 5.634, 18.9], [2.917, 0.028, 14.229], [9.576, 4.307, 17.091], [7.206, 0.773, 17.048], [0.602, 5.4, 15.138], [2.417, 2.737, 20.425], [3.028, 4.343, 16.939], [4.222, 5.44, 16.382], [1.932, 10.35, 17.41], [8.759, 0.803, 16.24], [3.791, 1.42, 16.19], [7.856, 5.918, 15.953], [9.606, 8.504, 18.472], [1.387, 7.812, 15.67]]}, "structure_after_r2SCAN": {"cell_angstrom": [10.5, 10.5, 30.0], "elements": "O O O O Si O O Si O O O Si O O Si O O Si O O O O O O O O O O Si O Si O Si O O Si O Si O O O O Si O Si O O Si O O Si Si Si O O Si O O O O O Si Si O Si Si O Si Si Si O O O O O O O O O O Hf Hf Hf Hf Hf O Hf O O Hf Hf O O O O O O O O Hf O O O Hf Hf O Hf O O Hf Hf O Hf O O Hf O O O O O O Hf O O Hf Hf Hf O O Hf Hf Hf O Hf O O O O O O O O O V O O Ba O O O O O O O V O O O V O O Ba Ba V Ba", "tags": "0100001010110000100011001011011001110111011010101010100011111110001101102121212122212111221212222211221212211112222121111221121121112222111112211111111111111111111111", "positions_angstrom": [[1.927, 1.31, 7.804], [7.372, 7.389, 11.019], [3.949, 4.829, 6.033], [0.362, 1.265, 5.683], [1.901, 1.433, 6.171], [4.692, 8.739, 5.549], [6.556, 5.734, 12.903], [2.369, 4.428, 6.163], [0.287, 10.319, 14.456], [0.579, 6.617, 7.607], [0.736, 6.47, 11.999], [4.944, 5.355, 12.947], [9.398, 4.539, 7.384], [5.057, 4.369, 8.234], [8.849, 8.543, 6.228], [2.846, 0.21, 5.657], [1.224, 9.058, 12.346], [0.757, 1.27, 8.92], [10.086, 7.746, 5.507], [2.122, 8.178, 6.028], [8.982, 8.82, 12.665], [8.882, 5.275, 11.658], [7.41, 8.107, 5.596], [7.438, 3.297, 8.609], [5.298, 2.761, 10.203], [5.612, 6.641, 6.842], [4.857, 7.839, 9.603], [2.459, 7.705, 10.507], [5.364, 5.053, 6.803], [0.611, 3.874, 12.046], [4.502, 2.572, 11.594], [6.166, 9.104, 7.667], [8.04, 3.655, 7.132], [4.85, 3.772, 12.597], [0.149, 5.068, 9.728], [9.726, 9.003, 9.16], [9.86, 1.13, 8.116], [1.372, 10.458, 13.247], [4.994, 1.145, 12.177], [0.775, 2.376, 10.018], [2.357, 2.89, 5.609], [8.491, 9.572, 10.047], [7.393, 5.854, 11.486], [6.804, 4.389, 6.322], [1.311, 2.518, 11.543], [1.598, 4.3, 7.618], [4.339, 8.964, 11.893], [5.981, 8.136, 6.359], [6.779, 9.866, 11.879], [1.528, 5.65, 5.408], [5.267, 10.219, 11.46], [9.491, 1.085, 6.529], [6.109, 3.862, 9.36], [8.904, 10.156, 6.077], [3.611, 9.394, 7.855], [0.962, 7.053, 6.089], [0.752, 1.205, 12.305], [10.376, 7.845, 10.095], [6.589, 5.018, 10.368], [0.54, 10.096, 9.327], [2.903, 2.562, 11.438], [8.0, 8.828, 11.444], [3.997, 7.658, 10.97], [8.875, 8.168, 7.803], [4.966, 9.235, 8.746], [0.256, 5.11, 8.122], [4.268, 6.285, 11.786], [10.458, 5.197, 11.345], [3.306, 9.262, 6.255], [1.033, 7.891, 11.236], [5.134, 10.412, 9.837], [8.444, 2.309, 6.309], [2.082, 6.393, 23.86], [3.956, 0.128, 18.294], [2.078, 1.144, 23.863], [9.802, 10.268, 18.026], [5.58, 8.833, 23.919], [6.939, 0.483, 18.152], [3.827, 1.183, 21.909], [5.979, 9.514, 16.31], [9.081, 5.022, 22.389], [3.83, 2.436, 23.493], [0.331, 7.685, 23.491], [2.299, 9.242, 18.467], [7.329, 7.686, 23.49], [9.138, 8.091, 16.432], [9.04, 4.084, 18.518], [9.17, 2.649, 19.99], [7.329, 1.186, 21.908], [0.33, 2.435, 23.492], [0.162, 1.272, 19.761], [2.081, 8.834, 23.922], [7.472, 8.324, 18.343], [0.332, 3.907, 22.103], [0.326, 1.184, 21.907], [2.081, 3.584, 23.92], [9.079, 6.39, 23.861], [7.327, 6.435, 21.906], [5.657, 7.811, 20.034], [5.633, 9.305, 18.606], [5.578, 6.392, 23.861], [9.08, 3.581, 23.914], [5.567, 2.578, 20.088], [2.083, 10.272, 22.394], [0.021, 0.862, 16.313], [5.58, 1.143, 23.863], [5.58, 5.022, 22.39], [5.558, 5.293, 20.187], [9.092, 5.319, 20.246], [0.49, 6.584, 19.768], [3.861, 1.49, 19.784], [7.33, 9.158, 22.103], [5.58, 10.272, 22.393], [9.081, 8.83, 23.914], [5.581, 3.584, 23.918], [7.364, 1.532, 19.87], [3.828, 6.433, 21.904], [6.115, 1.661, 15.696], [2.984, 6.886, 16.139], [9.3, 7.758, 19.718], [7.313, 2.979, 18.344], [3.83, 3.906, 22.104], [3.83, 7.684, 23.491], [3.65, 5.417, 18.222], [2.14, 5.205, 20.24], [7.331, 2.436, 23.492], [7.443, 6.786, 19.821], [5.631, 4.078, 18.545], [3.83, 9.156, 22.104], [1.914, -0.039, 20.059], [2.113, 3.978, 18.519], [3.895, 6.702, 19.792], [9.082, 10.272, 22.391], [0.334, 9.158, 22.104], [2.081, 5.021, 22.391], [7.33, 3.908, 22.102], [5.628, 0.024, 20.269], [9.0, 0.159, 20.321], [5.392, 4.845, 16.602], [2.159, 7.762, 20.014], [0.392, 5.11, 18.333], [9.08, 1.14, 23.864], [0.329, 6.433, 21.906], [0.323, 2.486, 15.134], [9.705, 3.863, 14.955], [0.595, 7.966, 18.086], [0.219, 2.302, 17.906], [8.589, 0.952, 13.199], [8.497, 3.402, 13.92], [4.326, 5.562, 14.388], [3.972, 8.131, 18.254], [3.918, 2.866, 18.231], [7.416, 5.512, 18.287], [2.82, 0.259, 13.746], [8.917, 4.187, 16.462], [6.921, 0.422, 16.398], [-0.281, 5.386, 14.485], [1.995, 2.492, 19.878], [2.529, 4.178, 16.311], [3.715, 5.405, 16.184], [1.644, 10.363, 16.88], [8.548, 0.48, 15.758], [3.567, 1.498, 15.776], [7.33, 6.227, 15.635], [9.333, 8.61, 18.012], [0.784, 7.621, 14.9]]}, "run_times": ["melt and quench of 2 cells with the learned potential PET-MAD, 64 runs (166 atoms): 2,913 to 5,235 s each on 4 vCPUs (AMD EPYC, Intel Xeon).", "r²SCAN relaxation, 128 runs (166 atoms): 122 to 1,188 s each on 16 vCPUs (AMD EPYC, Intel Xeon).", "HSE06 single point, 4 runs (166 atoms): 581 to 1,053 s each on 16 vCPUs (AMD EPYC)."]}